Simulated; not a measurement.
{"formula": "LaGd3O4Cl4", "space_group": "Amm2", "property": "orbital make-up of the electronic states", "method": {"name": "r²SCAN, with Löwdin's projections of the states", "program": "our DFT code", "known_error": "In our tests on 61 crystals, our DFT code and VASP agreed within 0.05 eV on a centre and 1 point on a share nine times in ten, but another choice of orbitals often changes a share by 10 to 60% of itself, and typically moves a centre by 0.1 eV, or by 0.3 for an early metal's d and 0.7 for a metal's p."}, "notes": ["Our DFT code projects the states on free atoms' orbitals, made orthogonal by Löwdin's method, and our own script averages over energy, so counts and shares are approximate.", "A shell's centre is the mean energy of the middle 80% of its filled states, over all its element's atoms, and its marks are the means around their 10% and 90% points. Its count includes its share of the bonds, so a formally empty shell has one too.", "What a shell has below the lowest energy that is counted, as in the 2s bands of N, O and F, is left out, so its count can be short.", "r²SCAN puts Gd's filled 4f states about 3 eV too high, and its empty ones too low.", "Energies are from the valence-band top, and states are counted down to −12 eV. A shell may have gaps between its marks, so its centre is a mean and needn't be a level. Weight in a distant band can pull a mark far out, and the centre too.", "The shares of the highest filled and the lowest empty state are means over any states that are degenerate with them. Those within 0.3 eV can differ, since a flatter band nearby can outweigh that state.", "The rest of the states lies in shells that aren't named, such as most elements' outer s, or in no orbital, as between the atoms. Most metals' empty p shells aren't projected on, so their neighbours' counts and shares take in part of that weight.", "The d shells of La and Gd are wide enough to take in part of the neighbours' states, so their weight in the filled states can be too high.", "The f shell of La is empty in the free atom, so its count is mixed in from other states, and its weight in the filled states depends much on the projection.", "r²SCAN puts the empty f levels of La too low, so their share of the lowest empty states can be too high.", "These states are calculated without spin–orbit coupling, which would split Gd 4f.", "The remaining notes are on the crystal's structure and ground state.", "The gap in r²SCAN is typically 20 to 30% too narrow, by our tests.", "r²SCAN can choose the wrong magnetic order, or give one to a crystal that really has none."], "caution": "The crystal's structure or ground state is in some doubt; see the notes after the results.", "structure": {"cell": {"a": 3.976, "b": 7.954, "c": 13.685}, "sites": [["La", "2a", 0, 0, 0], ["Gd", "2a", 0, 0, 0.4911], ["Gd", "4e", 0.5, 0.2499, 0.8249], ["O", "2b", 0.5, 0, 0.408], ["O", "2b", 0.5, 0, 0.9073], ["O", "4d", 0, 0.2454, 0.4075], ["Cl", "2a", 0, 0, 0.2262], ["Cl", "2a", 0, 0, 0.7268], ["Cl", "4e", 0.5, 0.2415, 0.5949]], "relaxed_in": "r²SCAN", "starting_structure": "a calculated one from the Materials Project"}, "values": {"filled_shells": {"La 5d": {"electrons_per_atom": 1.2, "centre_eV": -2.15, "lower_mark_eV": -3.4, "upper_mark_eV": -0.7}, "La 4f": {"electrons_per_atom": 0.2, "centre_eV": -1.16, "lower_mark_eV": -2.6, "upper_mark_eV": -0.2}, "Gd 5d": {"electrons_per_atom": 1.2, "centre_eV": -2.1, "lower_mark_eV": -3.3, "upper_mark_eV": -0.8}, "Gd 4f": {"electrons_per_atom": 7.1, "centre_eV": -2.44, "lower_mark_eV": -2.7, "upper_mark_eV": -1.8}, "O 2p": {"electrons_per_atom": 4.8, "centre_eV": -1.36, "lower_mark_eV": -2.9, "upper_mark_eV": -0.2}, "Cl 3p": {"electrons_per_atom": 5.5, "centre_eV": -1.92, "lower_mark_eV": -3.3, "upper_mark_eV": -0.6}}, "shares_within_0.3_eV_of_the_valence_band_top_percent": {"O 2p": 71, "Cl 3p": 17, "Gd 4f": 5, "Gd 5d": 2, "La 5d": 1, "La 4f": 1, "the rest": 3}, "shares_within_0.3_eV_of_the_conduction_band_bottom_percent": {"Gd 4f": 96, "Gd 5d": 2, "the rest": 1}, "shares_of_the_highest_filled_state_percent": {"O 2p": 62, "Cl 3p": 29, "Gd 4f": 3, "Gd 5d": 2, "La 5d": 1, "the rest": 2}, "shares_of_the_lowest_empty_state_percent": {"Gd 4f": 73, "Gd 5d": 14, "La 5d": 4, "La 4f": 3, "the rest": 6}, "other_spins_edge_below_the_valence_band_top_eV": 0.02, "other_spins_edge_above_the_conduction_band_bottom_eV": 0.12, "top_and_bottom_have_opposite_spins": true}, "ground_state": {"method": "r²SCAN", "program": "our DFT code", "energy_above_hull_meV_per_atom": 8, "magnetic_order": "ferrimagnetic", "kind_of_order_is_decided_in_this_method": false}, "notes_on_the_results": {"notes": ["The remaining notes are on the crystal's structure and ground state.", "The magnetic order is undecided, since the lowest states are too close to rank with confidence."]}, "run_times": {"this_property": ["Our DFT code, r²SCAN single point with density of states (12 atoms, 112 k-points, 896-point k-mesh for the density of states, spin-polarised): 47 s on 16 vCPUs (AMD EPYC)."]}}